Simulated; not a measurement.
{"layers_of": "dmap", "formula": "C5H12NO", "series": "Only the coverage changes.", "abbreviations": {"dmap": "1-dimethylamino-2-propoxide, C5H12NO"}, "face": "NiSi(010)", "about": "Part of a network of reactions for the thermal atomic layer deposition of NiSi on itself. The slab was cut from the crystal at rev-vdW-DF2's lattice (a = 5.156, b = 3.364, c = 5.600 Å), and is 6.7 Å thick, with its lowest 40% of atoms held and Ni and Si outermost. In rev-vdW-DF2 its surface energy is 16% above that of the lowest face that was tried, (111), at chemical potentials midway between those of the film's equilibria with its two neighbouring solids. In rev-vdW-DF2's tests of this slab with Cl, CO and an adatom, a finer k-mesh than the energies' moved an energy of adsorption by up to 0.01 eV (0.9%), a wider cell (where the site was the same) by 0.05 eV (3.9%), and more held layers by 0.03 eV (2.3%), where the percentages are of those energies' mean size. Large adsorbates in the wide cell also shift the top atoms sideways, by up to 0.5 Å, which those tests don't cover. ", "method": "Plane-wave PAW DFT in our DFT code. rev-vdW-DF2 made the structures and vibrations, from starts that learned potentials proposed, and r²SCAN+rVV10, optB88-vdW and RPBE are single points on those structures. optB88-vdW is close kin to rev-vdW-DF2, so their agreement shows little. RPBE has no dispersion, so it binds large fragments too weakly, to the slab and to each other. A star marks what is adsorbed. Energies are electronic, with no zero-point energy unless they say so. PET-MAD ran with D3 dispersion. The slab is Ni40Si40, with its lowest 32 atoms held, in a cell of 1.16 nm² by 27.5 Å, with a dipole correction. Its k-mesh is 2×2 shifted for structures and 3×3 shifted for energies, which are extrapolated from a Gaussian smearing of 0.2 eV. Each energy had a search for lower electronic states. rev-vdW-DF2's also tested for a magnet, and the other methods have spin only where it found one. Each layer is the lowest that was found with every copy whole and touching the slab, and with no atom of the slab over about 1.8 Å from its site. It has to repeat with the cell, so an order that doesn't fit is missed. Copies may not come within bonding distance, of about 1.25 single bonds, except by metal, Si or B atoms, or as bare P. Nothing here tests a layer against breaking up, or against a compound of the film. The cell holds only a few copies, and some counts can't pack evenly in it. So where the binding jumps, and by how much, depends on the cell as well as on the ligand. ", "known_errors": ["Against 9 binding energies of H, O and small molecules on Ru, Rh and Ir, derived from measurements, the mean absolute error was 0.33 eV (29% of the mean size) in rev-vdW-DF2, 0.49 (43%) in r²SCAN+rVV10, 0.33 (29%) in optB88-vdW and 0.29 (25%) in RPBE. In rev-vdW-DF2, all of them were too strong. RPBE's error is mostly that of NH₃ and two alkanes, which it binds too weakly or not at all. In rev-vdW-DF2, 7 differences between them of over 0.2 eV (0.61 on average) were 25% off, and 100% had the right sign. So rev-vdW-DF2 missed our pass mark (0.2 eV and 25%, with differences under 50% off and 85% right in sign). Trends between faces are barely tested. No measured case had a halogen, a precursor or a large ligand, or was on Mo or a compound.", "Against the 7 densest layers seen in vacuum on Ru and Rh, the mean absolute error was 0.10 of a layer (17% of the mean size) in rev-vdW-DF2, 0.14 (23%) in r²SCAN+rVV10, 0.10 (17%) in optB88-vdW and 0.08 (14%) in RPBE. Ours end where one more molecule binds by under 30 kT, partly at assumed temperatures, and Cl's and Br's were 56% and 31% too dense in rev-vdW-DF2, though slow sticking may limit the measured ones. Against 2 measured falls of binding with coverage on Ru, the mean absolute error was 0.18 eV (41% of the mean size) in rev-vdW-DF2, 0.15 (34%) in r²SCAN+rVV10, 0.18 (40%) in optB88-vdW and 0.07 (16%) in RPBE. So rev-vdW-DF2 met our pass mark (20% in the layers, and 0.2 eV and 50% in the falls). No measured case was of a large ligand, or on Mo or a compound.", "For 42 random fragments and faces, a search twice as long from another seed differed by 0.010 eV a copy on average over 216 counts (4% of their mean change with coverage), and 0.24 at worst, where no atom of the slab had moved by over 0.8 Å. Where one had, it was 0.037 eV a copy on average over 69 counts (11% of their mean change with coverage), and 0.23 at worst.", "In 54 random cases with no spin in the narrower cells, VASP's r²SCAN+rVV10 gave the changes in a copy's mean energy with coverage within 0.011 eV of this program's on average (2.4% of their mean size), and 0.05 eV at worst."], "search": "At each count the learned potential PET-MAD began 64 to 112 relaxations, of ordered and random arrangements and of changes to the lowest. Another learned potential also ranked the lowest, with short anneals. DFT relaxed up to 5 of each count, and a lower one may exist.", "reaction": "5 CH4(g) + H2O(g) + NH3(g) → dmap* + 6.5 H2(g)", "how_to_read": "A further copy's energy is the mean for those added since the row before. Structures have z from the clean slab's highest atom, and leave out H. Distances between copies leave out H.", "clean_face_in_rev-vdW-DF2": {"sides_Å": [[11.2, 0.0], [-5.6, 10.31]], "repeats_of_its_smallest_cell": 4, "work_function_eV": 5.01, "highest_atoms_Å": "Si 0.46 4.22 -1.63; Si 6.07 4.22 -1.63; Si 0.46 9.38 -1.63; Si 6.07 9.37 -1.63; Si 2.33 1.64 -1.63; Si 7.93 1.64 -1.63; Si 2.33 6.80 -1.62; Si -3.27 6.80 -1.63; Ni 4.52 2.54 -1.64; Ni -1.08 2.54 -1.64; Ni 4.52 7.70 -1.64; Ni -1.08 7.70 -1.64; Ni 3.88 5.13 -1.64; Ni -1.72 5.12 -1.64; Ni 3.88 10.28 -1.64; Ni -1.72 10.28 -1.65; Si 5.20 0.91 -0.01; Si -0.39 0.91 -0.01; Si 5.21 6.07 -0.01; Si -0.39 6.07 -0.01; Si 3.19 3.49 0.00; Si 8.79 3.49 0.00; Si 3.19 8.65 0.00; Si -2.41 8.65 0.00; Ni 1.06 2.65 -0.09; Ni 6.66 2.65 -0.09; Ni 1.06 7.81 -0.09; Ni 6.66 7.81 -0.09; Ni 1.74 0.07 -0.09; Ni 7.34 0.07 -0.09; Ni 1.74 5.23 -0.09; Ni 7.34 5.23 -0.09"}, "layers": [{"copies": 1, "per_nm²": 0.9, "each_further_copy_eV": {"rev-vdW-DF2": 2.33, "r²SCAN+rVV10": 2.52, "optB88-vdW": 2.19, "RPBE": 5.02, "range": "2.83 eV, 94% of their mean size (0.33 eV without RPBE)", "signs": "agree"}, "in_rev-vdW-DF2": {"copies_by_their_bonds": {"N to 1 Si; O to 1 Si": 1}, "bonds_to_the_slab_Å": {"N–Si": "2.14", "O–Si": "1.69"}, "mean_bader_charge_e": -0.83, "work_function_eV": 3.62, "largest_move_of_a_slab_atom_Å": 0.16, "structure_Å": "C 2.03 -1.54 3.17; C 3.45 -1.17 2.75; O 3.86 -1.83 1.54; C 3.59 0.34 2.64; N 4.94 0.83 2.18; C 6.04 0.02 2.77; C 5.11 2.23 2.67"}}, {"copies": 2, "per_nm²": 1.7, "each_further_copy_eV": {"rev-vdW-DF2": 2.63, "r²SCAN+rVV10": 2.87, "optB88-vdW": 2.47, "RPBE": 5.7, "range": "3.23 eV, 95% of their mean size (0.40 eV without RPBE)", "signs": "agree"}, "mean_of_all_copies_eV": {"rev-vdW-DF2": 2.48, "r²SCAN+rVV10": 2.69, "optB88-vdW": 2.33, "RPBE": 5.36}, "in_rev-vdW-DF2": {"copies_by_their_bonds": {"N to 1 Si; O to 1 Si": 2}, "bonds_to_the_slab_Å": {"N–Si": "2.15", "O–Si": "1.70"}, "to_the_nearest_other_copy_Å": "3.61", "mean_bader_charge_e": -0.88, "work_function_eV": 2.99, "largest_move_of_a_slab_atom_Å": 0.16, "structure_Å": "C 8.87 -0.18 3.27; C 9.07 0.91 2.22; O 10.38 0.82 1.69; C 8.73 2.27 2.84; N 9.26 3.50 2.16; C 8.55 4.67 2.75; C 10.70 3.67 2.48; C 3.26 -0.17 3.27; C 3.46 0.91 2.22; O 4.77 0.82 1.69; C 3.13 2.28 2.83; N 3.66 3.51 2.16; C 2.95 4.68 2.75; C 5.10 3.67 2.49"}}, {"copies": 3, "per_nm²": 2.6, "each_further_copy_eV": {"rev-vdW-DF2": 3.23, "r²SCAN+rVV10": 3.59, "optB88-vdW": 2.9, "RPBE": 5.7, "range": "2.80 eV, 73% of their mean size (0.69 eV without RPBE)", "signs": "agree"}, "mean_of_all_copies_eV": {"rev-vdW-DF2": 2.73, "r²SCAN+rVV10": 2.99, "optB88-vdW": 2.52, "RPBE": 5.47}, "in_rev-vdW-DF2": {"copies_by_their_bonds": {"N to 1 Si; O to 1 Si": 2, "O to 1 Si": 1}, "bonds_to_the_slab_Å": {"N–Si": "2.15 to 2.27", "O–Si": "1.69 to 1.71"}, "to_the_nearest_other_copy_Å": "3.28 to 3.65", "mean_bader_charge_e": -0.86, "work_function_eV": 2.78, "largest_move_of_a_slab_atom_Å": 0.16, "structure_Å": "C 4.24 5.33 3.81; C 4.51 6.39 2.74; O 4.27 5.82 1.47; C 3.55 7.56 2.96; N 3.87 8.83 2.24; C 5.25 9.23 2.55; C 2.95 9.88 2.75; C 5.33 0.89 3.82; C 4.29 1.14 2.74; O 4.63 0.42 1.56; C 2.90 0.66 3.19; N 2.42 1.43 4.34; C 1.59 2.54 3.92; C 1.80 0.65 5.38; C -3.63 3.77 3.14; C -2.21 4.13 2.73; O -1.76 3.40 1.59; C -2.10 5.64 2.55; N -0.75 6.13 2.12; C 0.33 5.33 2.74; C -0.60 7.54 2.56"}}, {"copies": 4, "per_nm²": 3.5, "each_further_copy_eV": {"rev-vdW-DF2": 3.87, "r²SCAN+rVV10": 4.13, "optB88-vdW": 3.6, "RPBE": 6.8, "range": "3.20 eV, 70% of their mean size (0.53 eV without RPBE)", "signs": "agree"}, "mean_of_all_copies_eV": {"rev-vdW-DF2": 3.01, "r²SCAN+rVV10": 3.28, "optB88-vdW": 2.79, "RPBE": 5.8}, "in_rev-vdW-DF2": {"copies_by_their_bonds": {"O to 1 Si": 2, "N to 1 Si; O to 1 Si": 2}, "bonds_to_the_slab_Å": {"N–Si": "2.31 to 2.33", "O–Si": "1.71"}, "to_the_nearest_other_copy_Å": "3.01", "mean_bader_charge_e": -0.83, "work_function_eV": 2.71, "largest_move_of_a_slab_atom_Å": 0.32, "structure_Å": "C 1.13 -0.13 2.87; C -0.14 0.72 2.82; O -0.92 0.49 1.62; C -1.09 0.43 4.00; N -0.44 0.18 5.29; C -1.42 -0.34 6.24; C 0.18 1.39 5.81; C 2.22 3.26 3.15; C 3.51 3.96 2.74; O 4.03 3.44 1.53; C 3.27 5.45 2.64; N 4.44 6.26 2.24; C 5.63 5.93 3.03; C 4.09 7.67 2.53; C 6.74 -0.04 2.89; C 5.46 0.79 2.81; O 4.68 0.50 1.63; C 4.57 0.49 4.02; N 5.21 0.73 5.32; C 4.58 -0.06 6.37; C 5.21 2.14 5.67; C -3.29 3.23 3.19; C -2.02 3.94 2.76; O -1.53 3.43 1.53; C -2.29 5.42 2.67; N -1.17 6.29 2.26; C 0.04 6.03 3.05; C -1.59 7.67 2.52"}}, {"copies": 5, "per_nm²": 4.3, "each_further_copy_eV": {"rev-vdW-DF2": 5.3, "r²SCAN+rVV10": 5.68, "optB88-vdW": 4.88, "RPBE": 8.33, "range": "3.45 eV, 57% of their mean size (0.80 eV without RPBE)", "signs": "agree"}, "mean_of_all_copies_eV": {"rev-vdW-DF2": 3.47, "r²SCAN+rVV10": 3.76, "optB88-vdW": 3.21, "RPBE": 6.31}, "in_rev-vdW-DF2": {"copies_by_their_bonds": {"O to 1 Si": 4, "N to 1 Ni; O to 1 Si": 1}, "bonds_to_the_slab_Å": {"N–Ni": "2.17", "O–Si": "1.68 to 1.70"}, "to_the_nearest_other_copy_Å": "2.95 to 3.06", "mean_bader_charge_e": -0.81, "work_function_eV": 3.13, "largest_move_of_a_slab_atom_Å": 0.37, "structure_Å": "C 7.00 6.89 2.71; C 5.53 6.57 2.83; O 5.04 5.76 1.74; C 5.24 5.87 4.17; N 5.43 6.79 5.31; C 6.56 6.44 6.16; C 4.23 6.96 6.12; C -3.08 1.94 3.06; C -2.79 3.39 2.80; O -1.77 3.48 1.76; C -2.49 4.16 4.09; N -1.64 3.58 5.16; C -1.15 4.63 6.05; C -2.38 2.64 5.99; C 5.20 2.78 2.41; C 4.47 1.49 2.68; O 4.36 0.69 1.48; C 5.13 0.62 3.75; N 5.53 1.33 4.98; C 6.15 0.40 5.90; C 4.45 2.06 5.64; C -1.22 -0.64 3.73; C -0.26 -0.05 2.69; O -1.01 0.41 1.55; C 0.59 1.11 3.24; N 1.34 0.87 4.47; C 0.71 1.27 5.72; C 1.94 -0.45 4.56; C -1.23 7.63 3.57; C -0.50 6.88 2.48; O -1.38 6.39 1.47; C 0.33 5.73 3.03; N 1.63 5.57 2.36; C 2.42 6.77 2.69; C 2.24 4.39 2.99"}}], "denser_layers": "The search stopped once further copies bound over 3.5 eV more weakly than a lone one on PET-MAD. The last rows may lie past any real saturation.", "whether_the_methods_agree_on_further_copies": {"margin_eV": 0.05, "on_each_member's_sign": {"agree": 5, "disagree": 0}, "on_each_pair's_order": {"agree": 9, "disagree": 0, "too_close_to_tell": 1}}, "run_times": ["a search for a fragment's layers with the learned potential PET-MAD (194 atoms): 4,716 s on 16 vCPUs (AMD EPYC).", "anneals by molecular dynamics, and relaxations with a learned potential, and not DFT, 5 runs (99 to 175 atoms): 94 to 134 s each on one shared H100.", "relaxations with a learned potential, and not DFT, 5 runs (99 to 175 atoms): 1 to 2 s each on one shared H100.", "rev-vdW-DF2 relaxation of a slab in our DFT code, 23 runs (80 to 175 atoms): 40 to 633 s each on 16 vCPUs (AMD EPYC, Intel Xeon).", "rev-vdW-DF2 single point on a slab in our DFT code, with a search for lower electronic states, 7 runs (80 to 175 atoms): 29 to 1,775 s each on 16 vCPUs (AMD EPYC, Intel Xeon).", "r²SCAN+rVV10 single point on a slab in our DFT code, with a search for lower electronic states, 6 runs (80 to 175 atoms): 131 to 351 s each on 16 vCPUs (AMD EPYC, Intel Xeon).", "optB88-vdW single point on a slab in our DFT code, with a search for lower electronic states, 6 runs (80 to 175 atoms): 65 to 229 s each on 16 vCPUs (AMD EPYC, Intel Xeon).", "RPBE single point on a slab in our DFT code, with a search for lower electronic states, 6 runs (80 to 175 atoms): 64 to 129 s each on 16 vCPUs (AMD EPYC, Intel Xeon)."]}